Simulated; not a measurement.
{"formula": "ReSi", "space_group": "P2_13", "property": "an error bar on a formation energy", "method": {"name": "BEEF-vdW's ensemble, starting from the crystal as relaxed in r²SCAN", "program": "VASP 6.6.1", "settings": {"compare": "elements"}, "run_in": "BEEF-vdW", "as_run": ["Energies in BEEF-vdW, by VASP. Each spread is one standard deviation over its ensemble of functionals, with the structures and densities held.", "The crystal was relaxed again in BEEF-vdW, without spin, as its ground state had no moments, and its volume grew by 1.6%."], "by_quantity": ["formation energy: BEEF-vdW, with its ensemble's spread"], "in_general": "The crystal, its elements and competing phases are relaxed in BEEF-vdW, which has an ensemble of variants (Wellendorff et al., 2012). All variants are GGAs with the same dispersion, so their spread misses shared errors. Of our 124 nonmagnetic compounds, 65% had a measured enthalpy within one spread. BEEF-vdW's formation enthalpies averaged 0.18 eV per atom too shallow for insulators, 0.12 for carbides, nitrides and borides, and about right for intermetallics. VASP gives the energies, their parts, forces and stresses, and ASE makes the ensemble's members from the parts. Our own scripts step the structures to their minima, take differences between phases, and work out the members' spread and shares."}, "notes": ["Energies in BEEF-vdW, by VASP. Each spread is one standard deviation over its ensemble of functionals, with the structures and densities held.", "It wasn't set against any competing phase."], "structure": {"cell": {"a": 4.768}, "sites": [["Re", "4a", 0.1157, 0.1157, 0.1157], ["Si", "4a", 0.4055, 0.4055, 0.4055]], "relaxed_in": "r²SCAN", "starting_structure": "a measured one from the Crystallography Open Database"}, "values": {"formation_energy_in_BEEF-vdW_in_eV_per_atom": -0.272, "spread_of_the_formation_energy_over_BEEF-vdW's_ensemble_in_eV_per_atom": 0.189}, "notes_on_the_results": {"notes": ["The crystal was relaxed again in BEEF-vdW, without spin, as its ground state had no moments, and its volume grew by 1.6%.", "Formation energy: −0.272 eV per atom, with a spread of 0.189, from hcp Re (space group P6_3/mmc) and Si (space group Fd-3m)."], "on_the_method": {"uncertainty_of_the_calculation": {"formation energy": "0.19 eV per atom"}}}, "run_times": {"this_calculation": ["VASP, BEEF-vdW single point, 2 runs (8 atoms): 17 s (54 k-points, light settings) and 49 s (432 k-points) on 16 vCPUs (Intel Xeon).", "The learned potential PET-OMat, finite-difference Hessian to precondition DFT's relaxation (8 atoms): 12 s on 4 vCPUs (Intel Xeon).", "VASP, BEEF-vdW relaxation (8 atoms, 250 k-points, 3 steps): 2.6 min on 16 vCPUs (AMD EPYC).", "VASP, BEEF-vdW single point with its error ensemble, 3 runs: from 24 s (2 atoms, 4,332 k-points) to 48 s (8 atoms, 432 k-points) on 16 vCPUs, summing to 97 s.", "Together these used 86 vCPU-minutes."]}}